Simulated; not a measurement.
{"formula": "ThMgPd2Ge2", "space_group": "P-3m1", "property": "relaxed structure and formation energy", "method": {"name": "r²SCAN", "program": "our DFT code", "known_error": "On alloys and other crystals with few anions or none in our tests, it missed measured formation enthalpies by 0.05 eV per atom and volumes by 1.5% on average. Its competing phases and elements may have used any of our builds. Put on one zero, their energies agreed within 0.13 meV per atom in nine of ten, but about one magnetic run in fifty ended in another state."}, "notes": ["A learned potential took the relaxation's first steps, and DFT finished it. No distortion of lower symmetry was looked for, except any that an order of spins or orbitals brings, so the crystal may be unstable against one.", "The values with spin–orbit coupling rest on a further run, with no atom moved. All the others leave it out. In our tests on ThN and ThTe, the coupling raised the formation energy by 0.01 eV per atom in our DFT code, but by 0.06 and 0.03 in VASP.", "The hull is built from a list of measured and predicted phases of these elements, in the same method. Most of those were relaxed by a learned potential and then loosely by DFT, which in a few left the potential's cell as it was.", "In our tests the cohesive energies of 22 transition metals missed by 0.4 eV per atom on average, and a compound carries its elements' errors in proportion.", "In our tests the cohesive energies of Th to Cm missed by up to 1 eV per atom.", "The states at the Fermi level are averaged over about 0.1 eV.", "Our list of phases has no other structure of this formula, so none was compared.", "Thorium has no stable isotope, so this crystal is radioactive."], "values": {"formation_energy_eV_per_atom": -0.777, "energy_above_hull_meV_per_atom": 0, "cohesive_energy_eV_per_atom": 4.71, "band_gap_eV": 0.0, "states_at_fermi_level_per_eV_per_atom": 0.5, "unenhanced_sommerfeld_coefficient_mJ_per_K2_per_mol_of_atoms": 1.19, "density_g_per_cm3": 9.0, "volume_Å3_per_atom": 18.89, "magnetic_order": "none", "formation_energy_with_spin_orbit_eV_per_atom": -0.776, "band_gap_with_spin_orbit_eV": 0.0, "states_at_fermi_level_with_spin_orbit_per_eV_per_atom": 0.5, "dimensions_of_bonding": 3, "is_polar": false, "nearest_neighbours_Å": {"Pd–Ge": 2.53, "Mg–Pd": 2.79, "Th–Ge": 3.13}, "neighbours": {"Th": "6 Ge at 3.13 Å, 6 Pd at 3.37 Å and 2 Mg at 3.48 Å", "Mg": "6 Pd at 2.79 Å, 6 Ge at 2.97 Å and 2 Th at 3.48 Å", "Pd": "4 Ge (3 at 2.53 and 1 at 2.83 Å), 3 Mg at 2.79 Å and 3 Th at 3.37 Å", "Ge": "4 Pd (3 at 2.53 and 1 at 2.83 Å), 3 Mg at 2.97 Å and 3 Th at 3.13 Å"}, "shortest_distances_of_other_pairs_Å": {"Pd–Pd": 3.5}, "lowest_mixture_of_other_formulas": [{"formula": "ThPd2Ge2", "space_group": "I4/mmm", "share_of_atoms": 0.521, "formation_energy_eV_per_atom": -0.838, "structure_is_from": "the Materials Project"}, {"formula": "Th3Pd2Ge4", "space_group": "C2/m", "share_of_atoms": 0.188, "formation_energy_eV_per_atom": -0.917, "structure_is_from": "Alexandria"}, {"formula": "MgPd", "space_group": "Pm-3m", "share_of_atoms": 0.167, "formation_energy_eV_per_atom": -0.717, "structure_is_from": "the Materials Project"}, {"formula": "Mg2Ge", "space_group": "Fm-3m", "share_of_atoms": 0.125, "formation_energy_eV_per_atom": -0.351, "structure_is_from": "the Materials Project"}], "energy_above_that_mixture_meV_per_atom": -5}, "structure": {"cell": {"a": 4.337, "c": 6.96}, "sites": [["Th", "1a", 0, 0, 0], ["Mg", "1b", 0, 0, 0.5], ["Pd", "2d", "1/3", "2/3", 0.3242], ["Ge", "2d", "1/3", "2/3", 0.7301]], "relaxed_in": "r²SCAN", "before_relaxation": {"source": "a calculated one from the Alexandria database", "space_group": "P-3m1", "cell": {"a": 4.367, "c": 6.96}, "sites": [["Th", "1a", 0, 0, 0], ["Mg", "1b", 0, 0, 0.5], ["Pd", "2d", "1/3", "2/3", 0.325], ["Ge", "2d", "1/3", "2/3", 0.7344]]}}, "notes_on_the_results": {"notes": ["The formation energy is relative to fcc Th, hcp Mg, fcc Pd (ferromagnetic in r²SCAN, unlike the real metal; the moments lower that metal by about 10 meV per Pd atom) and diamond Ge.", "The relaxed crystal is itself among the listed phases, one from Alexandria.", "No lower state came from starting with parallel or opposed spins."]}, "run_times": {"relaxation_and_ground_state": ["The learned potential PET-MAD, first guess at the structure, which DFT may not use (6 atoms): 11 s on 4 vCPUs (Intel Xeon).", "Our DFT code, r²SCAN single point, 9 runs: from 4 s (6 atoms, 320 k-points, light settings) to 11 s (12 atoms, 192 k-points, spin-polarised, light settings) on 4 vCPUs (AMD EPYC), summing to 55 s.", "Our DFT code, r²SCAN single point, 2 runs (12 atoms, spin-polarised, light settings): 13 s (160 k-points) and 22 s (256 k-points) on 16 vCPUs (Intel Xeon).", "Our DFT code, r²SCAN relaxation (6 atoms, 450 k-points, 6 steps): 11 s on 4 vCPUs (AMD EPYC).", "Our DFT code, r²SCAN single point with band energies (6 atoms, 450 k-points, bands at 254 k-points): 10 s on 4 vCPUs (AMD EPYC).", "Our DFT code, r²SCAN single point with density of states (6 atoms, 240 k-points, 1,920-point k-mesh for the density of states): 6 s on 4 vCPUs (AMD EPYC).", "Our DFT code, r²SCAN+SOC single point with density of states (6 atoms, 240 k-points, 1,920-point k-mesh for the density of states): 15 s on 16 vCPUs (Intel Xeon).", "Together these used 20 vCPU-minutes."]}}